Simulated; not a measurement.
{"formula": "Pt3CuZn4", "space_group": "I4/mmm", "property": "electric field gradients and quadrupole couplings", "method": {"name": "r²SCAN", "program": "dft", "known_error": "These runs use's own PAW data, which differ from the ground state's."}, "notes": ["The gradients are for atoms at rest. Vzz is the tensor's principal value of largest size. A coupling is the size of eQVzz/h, for the isotope's tabulated quadrupole moment Q (Stone, IAEA, INDC(NDS)-0833, 2021). A site's number counts its element's sites in the structure's order.", "Spin–orbit coupling is left out, which can move the gradients at and beside Pt. In our tests it moved some heavy elements' by next to nothing, and Bi's in Bi₂Se₃ by over half."], "caution": "Some of these results are doubtful; see the notes after them.", "structure": {"cell": {"a": 3.964, "c": 14.067}, "sites": [["Pt", "2a", 0, 0, 0], ["Pt", "4e", 0, 0, 0.2504], ["Cu", "2b", 0, 0, 0.5], ["Zn", "8g", 0, 0.5, 0.1241]], "relaxed_in": "r²SCAN", "starting_structure": "a calculated one from the Alexandria database"}, "values": {"sites": {"Pt1": {"Vzz_1e21_V_per_m2": 2.21, "asymmetry": 0.0, "Vzz_axis": "along c"}, "Pt2": {"Vzz_1e21_V_per_m2": 19.2, "asymmetry": 0.0, "Vzz_axis": "along c"}, "Cu": {"Vzz_1e21_V_per_m2": 3.64, "asymmetry": 0.0, "isotope": "63Cu", "quadrupole_coupling_size_MHz": 19.4, "highest_NQR_line_MHz": 9.68}, "Zn": {"Vzz_1e21_V_per_m2": 2.65, "asymmetry": 0.69, "isotope": "67Zn", "quadrupole_coupling_size_MHz": 7.81, "highest_NQR_line_MHz": 2.17}}}, "ground_state": {"method": "r²SCAN", "program": "dft", "energy_above_hull_meV_per_atom": 6, "magnetic_order": "none"}, "notes_on_the_results": {"notes": ["At Pt1, a coarser mesh of k-points changes the gradient by 15%.", "By Löwdin's projections in the DFT code, Pt1's d orbitals hold 9.37 electrons, and dxy + dx²−y² − (dxz + dyz)/2 − dz² is −0.02, with z along the axis of Vzz; Pt2's d orbitals hold 9.29 electrons, and dxy + dx²−y² − (dxz + dyz)/2 − dz² is −0.07, with z along the axis of Vzz. These counts move charge from anions to cations, so they compare only between sites with like neighbours, and to about 0.03 electron. A positive imbalance makes Vzz more positive, but uneven p orbitals, which aren't counted, often outweigh it.", "The gradient at Pt1 and Pt2 is what is left of large parts that cancel.", "At Cu and Zn, a coarser mesh of k-points may change the gradient by up to a quarter, or by 0.04 × 10²¹ V/m² where it is small.", "We haven't compared a gradient at Pt1 and Pt2 with measurement, so the known error doesn't cover it."]}, "run_times": {"this_property": ["r²SCAN single point with electric field gradients (8 atoms, 3,888 k-points): 38 s on 4 vCPUs (Intel Xeon).", "r²SCAN single point with electric field gradients on a coarser k-mesh as a check (8 atoms, 1,728 k-points): 39 s on 4 vCPUs (Intel Xeon).", "r²SCAN single point (8 atoms, 800 k-points): 22 s on 4 vCPUs (AMD EPYC).", "Together these used 6.6 vCPU-minutes."]}}